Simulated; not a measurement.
{"material": "amorphous Ga₃₉Sn₃₂In₂₉ oxide", "nominal_atomic_percent": {"Ga": 14.66, "In": 10.9, "O": 62.41, "Sn": 12.03}, "how_its_cells_were_made": "The learned potential PET-MAD-S 1.6 cooled 6 melts of about 102 atoms (starting temperature 3300 to 3500 K) at 72 to 77 K/ps, with its pressure corrected to DFT's, to 45% of their starting temperature, and then to 300 K in a few ps. VASP, in r²SCAN+rVV10 without spin, then relaxed each glass's atoms and volume at 0 K. Springs kept the hot anions from pairing. So fast a quench leaves more disorder than a real glass has, and the composition may really crystallise or unmix.", "cell": "Number 2 of 6. One cell's values scatter about the glass's.", "atoms_in_the_cell": {"Ga": 15, "In": 11, "O": 63, "Sn": 12}, "structure": {"method": "A learned potential's quench, last relaxed in r²SCAN+rVV10 by our DFT code.", "cubic_cell_side_angstrom": 10.852, "positions_angstrom": {"Ga": [[4.01, 5.82, 0.92], [8.73, 0.99, 4.72], [5.83, 1.07, 4.2], [2.18, 5.27, 5.99], [10.4, 4.1, 0.41], [3.5, 8.01, 4.64], [6.58, 8.94, 5.44], [6.95, 7.94, 8.57], [6.31, 7.07, 3.06], [9.05, 9.65, 7.33], [9.35, 1.76, 9.0], [7.59, 9.93, 2.5], [1.45, 2.52, 8.84], [7.63, 4.85, 8.35], [9.03, 6.86, 5.14]], "In": [[6.75, 1.71, 7.65], [10.0, 3.94, 6.64], [0.47, 2.79, 3.52], [9.56, 6.86, 1.93], [4.65, 3.64, 9.58], [3.34, 7.01, 8.82], [7.88, 3.88, 4.03], [0.63, 10.81, 6.07], [1.43, 9.78, 9.24], [9.21, 9.32, 10.59], [2.69, 0.16, 3.64]], "O": [[6.05, 2.04, 9.74], [7.14, 0.39, 1.1], [3.58, 5.32, 10.08], [4.77, 8.9, 5.78], [9.58, 2.69, 4.78], [6.13, 8.77, 2.26], [1.11, 3.47, 10.47], [9.4, 5.32, 8.4], [8.21, 3.17, 7.78], [5.22, 4.16, 1.32], [9.56, 0.48, 10.46], [5.29, 7.59, 9.27], [7.66, 5.77, 2.7], [3.19, 8.95, 3.07], [5.19, 1.73, 2.6], [5.01, 6.72, 4.39], [2.51, 2.49, 2.69], [10.81, 2.02, 1.62], [2.33, 0.97, 6.99], [0.93, 0.95, 4.34], [7.92, 3.2, 2.01], [2.18, 6.75, 4.8], [3.48, 3.93, 5.27], [0.75, 5.3, 7.15], [3.67, 6.04, 6.94], [6.78, 10.35, 4.24], [9.08, 2.96, 10.49], [10.76, 2.35, 7.87], [7.13, 1.91, 5.2], [5.41, 3.55, 7.19], [8.36, 0.48, 8.07], [9.42, 10.46, 5.64], [0.96, 4.42, 4.72], [3.1, 5.27, 2.48], [8.59, 5.11, 5.54], [8.89, 8.79, 1.73], [3.71, 2.26, 0.19], [2.09, 10.82, 1.66], [0.52, 9.19, 0.12], [7.23, 9.09, 7.13], [2.33, 9.58, 5.47], [4.94, 0.84, 7.36], [6.59, 4.78, 9.86], [4.13, 1.04, 4.93], [1.3, 7.5, 8.93], [7.16, 8.91, 10.21], [9.83, 7.85, 6.43], [5.75, 6.58, 1.16], [10.27, 6.75, 3.83], [2.96, 3.3, 8.18], [7.54, 7.74, 4.46], [10.83, 10.04, 7.84], [3.45, 7.71, 0.45], [9.07, 8.15, 8.83], [0.03, 4.58, 2.17], [8.85, 0.5, 2.95], [4.48, 10.23, 0.26], [0.94, 7.18, 1.8], [5.79, 4.16, 4.28], [3.25, 9.22, 8.44], [6.69, 6.14, 7.31], [9.09, 5.55, 0.38], [1.6, 0.95, 9.8]], "Sn": [[10.55, 6.87, 8.03], [5.3, 5.29, 5.98], [1.83, 1.78, 0.77], [5.34, 1.11, 0.53], [8.87, 1.56, 1.18], [3.76, 2.39, 6.58], [4.21, 3.59, 3.01], [7.16, 4.82, 0.92], [2.03, 8.8, 1.39], [1.21, 5.85, 3.27], [3.68, 10.23, 6.83], [5.44, 8.5, 0.3]]}}, "density": {"method": "The volume that VASP's r²SCAN+rVV10 gave after the learned potential's quench.", "known_error": "It was 4% from the measured density (root mean square) in 45 oxide glasses and dense films.", "g_per_cm3": 6.16}, "thermal_conductivity": {"method": "Calculated by the harmonic theory of Allen and Feldman, in r²SCAN+rVV10 without spin, by our plane-wave PAW DFT code. That relaxed the cell's atoms again at its volume, to 0.003 eV/Å, and found its force constants by perturbation theory, at 500 eV and Γ. They were interpolated to 4×4×4 wavevectors, with the long-ranged forces of the Born charges. A mode's diffusivity sums its couplings to the others by the heat flux, and we gave that sum's delta function a Gaussian's standard deviation of 1 meV, which is four spacings of the lower half of the modes. The modes have Bose–Einstein statistics, and the structure is frozen at every temperature. Anharmonicity, the long free paths of sound waves, any electrons' heat and a film's interfaces are left out.", "known_error": "It usually reads low, and it failed its check on films. For about 55 bulk oxide glasses at room temperature, it gave a median 0.8 of the measured value, and 0.65 to 1.1 for eight in ten. About a quarter of those were measured as diffusivities, which we multiplied by our own heat capacities. For 19 oxide and nitride films the median was 0.8 too, but that range was 0.5 to 1.6, and it predicted the changes between one laboratory's films no better than assuming none. In–Zn and In–Ga–Zn oxides read 0.45 to 0.75, and no oxide of Hf or Zr could be checked. Other temperatures are nearly unchecked, and the cold values can be much lower still, as Si₃N₄'s was at 100 K.", "at_300_k_w_per_m_k": 0.79, "along_x_y_and_z_at_300_k_w_per_m_k": [0.817, 0.802, 0.753], "by_temperature_w_per_m_k": {"100 K": 0.439, "150 K": 0.58, "200 K": 0.676, "250 K": 0.743, "300 K": 0.79, "400 K": 0.849, "500 K": 0.881, "600 K": 0.9}}, "dielectric_response": {"method": "Perturbation theory in r²SCAN+rVV10 by our DFT code, on a shifted 2×2×2 mesh, with the ions' part from the harmonic modes at Γ. One soft mode can dominate that part in a cell.", "known_error": "These weren't themselves checked against measurements. In 356 oxide cells both constants were a median 2% above those of a method in VASP, whose static constant erred by about 25% against measured oxides. That one was 1.6 to 1.8 times too high for five of nine films with much La or Zr, and only 0.4 to 0.6 of the four highest measured constants, those of Nb₂O₅, SrTa₂O₆, LaLuO₃ and a bismuth borate.", "electronic_dielectric_constant": 4.05, "static_dielectric_constant": 14.3, "mean_born_charges_e": {"Ga": 3.03, "In": 3.29, "O": -2.06, "Sn": 3.99}}, "run_times": ["r²SCAN+rVV10 relaxation, perturbation theory with a field and Allen–Feldman sums in our DFT code (101 atoms): 588 s on 16 vCPUs (AMD EPYC)."]}